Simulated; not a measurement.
{"formula": "PdSn4", "space_group": "Ccce", "property": "lattice thermal conductivity", "of": {"temperature_K": 300}, "method": {"name": "the phonons' Boltzmann equation with three-phonon, four-phonon and isotope scattering but none by electrons, and wave-like tunnelling between branches, on forces from r²SCAN", "program": "The DFT code, phono3py 4.13 and FourPhonon 1.3, with our own scripts for the force constants", "known_error": "In our test on six metals, against the lattice's part in published calculations that have the electrons' scattering, three came within 15% and three were about 2 to 4 times too high, and four carbides and nitrides that we checked for their high values were 4 to 9 times too high."}, "notes": ["The conductivity is a mean over directions, for the perfect lattice as it is at 0 K, whether or not that survives to this temperature.", "The force constants were fitted to the forces in 128 randomly displaced supercells, without the long-range forces of Born charges, which need a gap.", "In r²SCAN the crystal has no gap, or one of under 0.1 eV. Heat that electrons carry, which is most of a good metal's, is left out, and so is their scattering of phonons. In our test, InAs, InSb and black phosphorus, whose calculated gaps are under 0.1 eV, came within 13% of their measured conductivities. Cu, TiC and θ-TaN came within 15% of the lattice's part in published calculations that have that scattering, but W was 4 times as high. Al was about 2 to 3.5 times as high as published even without it. TiN, HfN, TaC and NbC, which were checked for their high values, were 4 to 9 times as high as published lattice parts.", "The strongest bonds set the cubic forces' share, which says little of a loosely held atom.", "The carriers' medians are weighted by the heat that each mode carries, and that of the free path needn't be the product of the other two. These medians follow whichever modes still carry the heat, so more scattering can raise them.", "The carriers' speed along a direction is only its part that way, and the figures that name no direction are of the mean.", "Branches are counted from the lowest at each wavevector.", "The phonons' mesh has 810 wavevectors, and a listed mode's share of the heat is that of all its equivalent wavevectors together. The modes nearest Γ also stand for the longer waves that the mesh misses, so their shares, and those of the lowest frequencies, depend on the mesh.", "Tunnelling between branches is in the conductivity, and is left out of the shares of the heat and of the medians. Tunnelling isn't calculated again for any figure in grains, with one isotope or without four-phonon scattering.", "The grains' walls are taken to scatter every phonon.", "The heat capacity and the diffusivity too are the vibrations' alone.", "The supercells' electrons are smeared by 0.2 eV, which weakens any anomaly that comes from the Fermi surface.", "Wavevectors q are in the reciprocal axes of the conventional cell.", "The values leave out spin–orbit coupling.", "The remaining notes are on the crystal's structure and ground state.", "r²SCAN puts grey tin, the reference for Sn, about 0.1 eV per atom too far below white tin, the metal (against the real difference in Mehl et al., arXiv:2010.07168). So a metal's formation energy can be about 0.1 eV too high for each Sn atom, as our fit to measured intermetallics also finds, with a wide scatter. That changes its energy above the hull only where elemental Sn is a competing phase."], "caution": "Some of these results are doubtful; see the notes after them.", "values": {"conductivity_W_per_m_K": 1.6, "conductivity_by_axis_W_per_m_K": {"a": 2.0, "b": 0.98, "c": 1.7}, "isotopically_pure_conductivity_W_per_m_K": 1.6, "conductivity_in_100_nm_grains_W_per_m_K": 1.1, "lattice_thermal_diffusivity_mm2_per_s": 0.93, "isochoric_heat_capacity_MJ_per_m3_K": 1.68, "heat_carriers": {"median_free_path_nm": 29, "median_speed_km_per_s": 1.6, "median_lifetime_ps": 16, "percent_of_heat_capacity_that_carries_half_the_heat": 0.56}, "heat_carriers_along_the_best_direction": {"median_speed_km_per_s": 1.3, "median_lifetime_ps": 15, "percent_of_heat_capacity_that_carries_half_the_heat": 0.39}, "heat_carriers_along_the_worst_direction": {"median_speed_km_per_s": 1.3, "median_lifetime_ps": 25, "percent_of_heat_capacity_that_carries_half_the_heat": 0.16}, "frequency_below_which_heat_is_carried_cm-1": {"50%": 28, "90%": 79}, "percent_of_heat_by_frequency_cm-1": {"0 to 20": 29, "20 to 40": 42, "40 to 60": 14, "60 to 80": 5, "80 to 100": 4, "100 to 120": 4, "over 120": 1}, "percent_of_heat_by_branch": {"1": 27, "2": 27, "3": 22, "4": 5, "5": 3, "6": 1, "7 to 30": 14}, "modes_that_carry_the_most_heat": [{"branch": 3, "at": "q = (1/9, 0, 0)", "equivalent_wavevectors": 2, "frequency_cm-1": 21, "speed_km_per_s": 3.5, "lifetime_ps": 56, "percent_of_heat": 3.8}, {"branch": 3, "at": "q = (0, 0, 1/9)", "equivalent_wavevectors": 2, "frequency_cm-1": 20, "speed_km_per_s": 3.5, "lifetime_ps": 50, "percent_of_heat": 3.3}, {"branch": 1, "at": "q = (0, 1/5, 0)", "equivalent_wavevectors": 2, "frequency_cm-1": 9, "speed_km_per_s": 1.4, "lifetime_ps": 270, "percent_of_heat": 3.1}, {"branch": 1, "at": "q = (0, 0, 1/9)", "equivalent_wavevectors": 2, "frequency_cm-1": 9, "speed_km_per_s": 1.6, "lifetime_ps": 220, "percent_of_heat": 3.1}, {"branch": 3, "at": "q = (1/9, 1/5, 0)", "equivalent_wavevectors": 4, "frequency_cm-1": 28, "speed_km_per_s": 3.3, "lifetime_ps": 28, "percent_of_heat": 2.9}, {"branch": 2, "at": "q = (1/9, 0, 1/9)", "equivalent_wavevectors": 4, "frequency_cm-1": 16, "speed_km_per_s": 1.9, "lifetime_ps": 82, "percent_of_heat": 2.8}, {"branch": 3, "at": "q = (1/9, 1/5, 1/9)", "equivalent_wavevectors": 8, "frequency_cm-1": 34, "speed_km_per_s": 3.2, "lifetime_ps": 15, "percent_of_heat": 2.6}, {"branch": 3, "at": "q = (0, 1/5, 1/9)", "equivalent_wavevectors": 4, "frequency_cm-1": 27, "speed_km_per_s": 3.1, "lifetime_ps": 26, "percent_of_heat": 2.4}], "heat_capacity_weighted_anharmonic_linewidth_percent_of_frequency": 3.2, "cubic_forces_at_classical_thermal_displacements_percent_of_harmonic": 27, "four_phonon_percent_of_heat_carrying_phonons_scattering": 10, "tunnelling_percent_of_conductivity": 8}, "structure": {"origin_choice": 2, "cell": {"a": 6.478, "b": 11.571, "c": 6.441}, "sites": [["Pd", "4a", 0, 0.25, 0.25], ["Sn", "16i", 0.1708, 0.1243, 0.5807]], "relaxed_in": "r²SCAN", "starting_structure": "a measured one from the Crystallography Open Database"}, "ground_state": {"method": "r²SCAN", "program": "dft", "energy_above_hull_meV_per_atom": 55, "magnetic_order": "none"}, "notes_on_the_results": {"notes": ["Its phonons live so long that scattering by electrons, which is left out, may well dominate. So the conductivity may be several times too high, and fall too fast with temperature.", "The conductivity would be 11% higher without four-phonon scattering, and 1% lower in the relaxation-time approximation.", "Our own correction for the longest sound waves, which phono3py's mesh samples poorly, gives 15% of the conductivity.", "A separate calculation of its harmonic spectrum, by frozen waves, found no imaginary mode at its own wavevectors."]}, "run_times": {"this_property": ["Drawing of randomly displaced supercells: 1 s on 4 vCPUs (AMD EPYC).", "r²SCAN single point, 132 runs: from 14 s (30 atoms, 24 k-points) to 2.1 min (50 atoms, 48 k-points) on 16 vCPUs (AMD EPYC), summing to 2.3 h.", "phono3py and FourPhonon, phonon Boltzmann transport with three-phonon scattering and randomly sampled four-phonon processes, after a fit of force constants to given forces (10 atoms, 810 three-phonon q-points): 3.0 min on 16 vCPUs (AMD EPYC).", "Together these used 37 vCPU-hours."]}}